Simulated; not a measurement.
{"formula": "Mg2MnAl3", "space_group": "Cmcm", "property": "relaxed structure and formation energy", "method": {"name": "r²SCAN", "program": "dft", "known_error": "On magnetic metals in our tests, it missed measured formation enthalpies by 0.08 eV per atom and volumes by 2% on average. Its competing phases and elements may have used any of our builds. Put on one zero, their energies agreed within 0.13 meV per atom in nine of ten, but about one magnetic run in fifty ended in another state."}, "notes": ["A learned potential took the relaxation's first steps, and DFT finished it. No distortion of lower symmetry was looked for, except any that an order of spins or orbitals brings, so the crystal may be unstable against one.", "The hull is built from a list of measured and predicted phases of these elements, in the same method. Most of those were relaxed by a learned potential and then loosely by DFT, which in a few left the potential's cell as it was.", "In our tests the cohesive energies of 22 transition metals missed by 0.4 eV per atom on average, and a compound carries its elements' errors in proportion.", "The states at the Fermi level are averaged over about 0.1 eV.", "A label such as Al1 counts that element's sites, in the structure's order.", "The formation energy is relative to hcp Mg, antiferromagnetic δ-Mn (lower in r²SCAN than its usual form) and fcc Al.", "Our list of phases has no other structure of this formula, so none was compared.", "r²SCAN can give a metal moments that are too large, or that the real one lacks, and can choose the wrong order."], "structure": {"cell": {"a": 5.369, "b": 8.912, "c": 8.622}, "sites": [["Mg", "8f", 0, 0.3305, 0.0639], ["Mn", "4c", 0, 0.8402, 0.25], ["Al", "4a", 0, 0, 0], ["Al", "8g", 0.242, 0.5913, 0.25]], "relaxed_in": "r²SCAN", "before_relaxation": {"source": "a guess, made by putting other elements into another crystal's structure, and relaxing or resizing it with learned potentials", "space_group": "Cmcm", "cell": {"a": 5.396, "b": 8.836, "c": 8.668}, "sites": [["Mg", "8f", 0, 0.33, 0.065], ["Mn", "4c", 0, 0.8378, 0.25], ["Al", "4a", 0, 0, 0], ["Al", "8g", 0.2436, 0.5882, 0.25]]}}, "values": {"formation_energy_eV_per_atom": -0.151, "energy_above_hull_meV_per_atom": 0, "cohesive_energy_eV_per_atom": 3.05, "band_gap_eV": 0.0, "states_at_fermi_level_per_eV_per_atom": 0.3, "unenhanced_sommerfeld_coefficient_mJ_per_K2_per_mol_of_atoms": 0.7, "density_g_per_cm3": 2.97, "volume_Å3_per_atom": 17.19, "magnetic_order": "antiferromagnetic", "kind_of_order_is_decided_in_this_method": true, "net_moment_μB_per_formula_unit": 0.0, "dimensions_of_bonding": 3, "is_polar": false, "nearest_neighbours_Å": {"Mn–Al": 2.57, "Mg–Al": 3.0}, "neighbours": {"Mg": "9 Al at 3.00 to 3.13 Å, 3 Mn (1 at 3.10 and 2 at 3.13 Å) and 4 Mg (1 at 3.21, 1 at 3.22 and 2 at 3.24 Å)", "Mn": "6 Al (2 at 2.57, 2 at 2.58 and 2 at 2.63 Å) and 6 Mg (2 at 3.10 and 4 at 3.13 Å) [icosahedron]", "Al1": "2 Mn at 2.58 Å, 4 Al at 2.69 Å and 6 Mg (2 at 3.00 and 4 at 3.13 Å) [icosahedron]", "Al2": "2 Mn at 2.57 and 2.63 Å, 4 Al (1 at 2.60, 2 at 2.69 and 1 at 2.77 Å) and 6 Mg (2 at 3.01, 2 at 3.08 and 2 at 3.11 Å) [icosahedron]"}, "lowest_mixture_of_other_formulas": [{"formula": "Mn3Al10", "space_group": "P6_3/mmc", "share_of_atoms": 0.578, "formation_energy_eV_per_atom": -0.214, "structure_is_from": "the Materials Project"}, {"formula": "Mg", "share_of_atoms": 0.333}, {"formula": "Mn3Al5", "space_group": "I4/mmm", "share_of_atoms": 0.089, "formation_energy_eV_per_atom": -0.283, "structure_is_from": "Alexandria"}], "energy_above_that_mixture_meV_per_atom": -2}, "notes_on_the_results": {"notes": ["The relaxed crystal is itself among the listed phases, one built by analogy with a form of Mg₂MnGa₃.", "Its electrons could fill whole bands, but these overlap the next by at least 1.30 eV."]}, "run_times": {"relaxation_and_ground_state": ["The learned potential PET-OMat, first guess at the structure, which DFT may not use (12 atoms): 12 s on 4 vCPUs (AMD EPYC).", "r²SCAN single point (12 atoms, 48 k-points, spin-polarised): 10 s on 4 vCPUs (AMD EPYC).", "r²SCAN single point, 11 runs (spin-polarised): from 10 s (12 atoms, 256 k-points, light settings) to 20 s (12 atoms, 500 k-points) on 16 vCPUs (AMD EPYC), summing to 2.5 min.", "r²SCAN relaxation, 5 runs (spin-polarised): from 13 s (12 atoms, 180 k-points, 6 steps) to 27 s (12 atoms, 500 k-points, 4 steps) on 16 vCPUs (AMD EPYC), summing to 98 s.", "r²SCAN single point with band energies (12 atoms, 500 k-points, bands at 193 k-points, spin-polarised): 35 s on 16 vCPUs (AMD EPYC).", "Together these used 76 vCPU-minutes."]}}